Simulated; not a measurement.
{"formula": "LiTl3Zr2Se6", "space_group": "C2/m", "property": "orbital make-up of the electronic states", "method": {"name": "r²SCAN+rVV10, with Löwdin's projections of the states", "program": "our DFT code", "known_error": "In our tests on 61 crystals, our DFT code and VASP agreed within 0.05 eV on a centre and 1 point on a share nine times in ten, but another choice of orbitals often changes a share by 10 to 60% of itself, and typically moves a centre by 0.1 eV, or by 0.3 for an early metal's d and 0.7 for a metal's p."}, "notes": ["Our DFT code projects the states on free atoms' orbitals, made orthogonal by Löwdin's method, and our own script averages over energy, so counts and shares are approximate.", "A shell's centre is the mean energy of the middle 80% of its filled states, over all its element's atoms, and its marks are the means around their 10% and 90% points. Its count includes its share of the bonds, so a formally empty shell has one too.", "Energies are from the valence-band top, and states are counted down to −17 eV. A shell may have gaps between its marks, so its centre is a mean and needn't be a level. Weight in a distant band can pull a mark far out, and the centre too.", "The shares of the highest filled and the lowest empty state are means over any states that are degenerate with them. Those within 0.3 eV can differ, since a flatter band nearby can outweigh that state.", "The rest of the states lies in shells that aren't named, such as most elements' outer s, or in no orbital, as between the atoms. Most metals' empty p shells aren't projected on, so their neighbours' counts and shares take in part of that weight.", "These states are calculated without spin–orbit coupling, which would split Se 4p and Tl 6p.", "The remaining notes are on the crystal's structure and ground state.", "Without spin–orbit coupling, a narrow gap in r²SCAN+rVV10 of a compound of Sb, Te, Hg or Tl can be too wide as well as too narrow."], "structure": {"cell": {"a": 6.825, "b": 11.825, "c": 7.957, "beta": 106.37}, "sites": [["Li", "2a", 0, 0, 0], ["Tl", "2d", 0, 0.5, 0.5], ["Tl", "4h", 0, 0.1616, 0.5], ["Zr", "4g", 0, 0.3333, 0], ["Se", "4i", 0.279, 0, 0.806], ["Se", "8j", 0.2406, 0.1738, 0.2016]], "relaxed_in": "r²SCAN+rVV10", "starting_structure": "a calculated one from the Alexandria database"}, "values": {"filled_shells": {"Tl 6s": {"electrons_per_atom": 1.8, "centre_eV": -5.34, "lower_mark_eV": -7.0, "upper_mark_eV": -1.8}, "Tl 6p": {"electrons_per_atom": 1.0, "centre_eV": null, "lower_mark_eV": null, "upper_mark_eV": -2.2}, "Zr 4d": {"electrons_per_atom": 2.6, "centre_eV": null, "lower_mark_eV": null, "upper_mark_eV": -2.0}, "Se 4p": {"electrons_per_atom": 4.6, "centre_eV": -3.05, "lower_mark_eV": -5.0, "upper_mark_eV": -1.5}}, "shares_within_0.3_eV_of_the_valence_band_top_percent": {"Se 4p": 74, "Tl 6s": 20, "Zr 4d": 3, "Tl 6p": 2, "the rest": 2}, "shares_within_0.3_eV_of_the_conduction_band_bottom_percent": {"Zr 4d": 74, "Se 4p": 11, "Tl 6p": 8, "Tl 6s": 1, "the rest": 6}, "shares_of_the_highest_filled_state_percent": {"Se 4p": 76, "Tl 6s": 21, "Tl 6p": 1, "the rest": 1}, "shares_of_the_lowest_empty_state_percent": {"Zr 4d": 77, "Se 4p": 9, "Tl 6p": 7, "the rest": 6}}, "ground_state": {"method": "r²SCAN+rVV10", "program": "our DFT code", "energy_above_hull_meV_per_atom": 2, "magnetic_order": "none"}, "notes_on_the_results": {"notes": ["Part of Tl 6p lies far down, among the s bands, which pull its lower mark down to −13.3 eV, and can pull its centre too, which comes out at −5.74 eV, so neither is given as a value.", "Part of Zr 4d lies far down, among the s bands, which pull its lower mark down to −9.7 eV, and can pull its centre too, which comes out at −3.66 eV, so neither is given as a value."]}, "run_times": {"this_property": ["Our DFT code, r²SCAN+rVV10 single point with density of states (12 atoms, 100 k-points, 800-point k-mesh for the density of states): 59 s on 16 vCPUs (Intel Xeon)."]}}